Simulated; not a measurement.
{"formula": "FeGa3", "space_group": "P4_2/mnm", "property": "relaxed structure and ground state", "method": {"name": "OFR2", "program": "VASP 6.6.1", "in_general": "The crystal is relaxed with density functional theory in VASP, a plane-wave PAW code, using OFR2, a meta-GGA functional that takes the density's Laplacian in place of the orbitals' kinetic energy, with spin. DFT starts from a learned potential's guess (PET-MAD or PET-OMat) where that lies near the starting structure, and from the starting structure too where the guess goes far. A few collinear magnetic orders are tried wherever a moment survives, and the relaxation keeps the starting symmetry unless such an order lowers it. All this is at 0 K, for perfectly ordered crystals, without zero-point energy, spin–orbit coupling, a Hubbard U or long-range dispersion forces. VASP gives the energies, forces and stresses, and our own optimiser moves the atoms and the cell, with the stress corrected for the finite cutoff. In our tests 14 of 17 magnets with up to four atoms gave a result, for 4 to 38 core-hours each, and most larger ones hadn't after three hours on 16 CPUs. Its stress missed its energy's slope by enough to move the volumes of elemental H, Mn and Fe by 4 to 5%, and its forces on Zr were noisy by up to 0.08 eV/Å. Two elements that it doesn't take here converged in it to energies that seem too low by over 0.1 eV per atom, and a compound could do the same.", "caveats": ["In our tests this functional took one or more elements, which it isn't run on, to energies that seem too low by over 0.1 eV per atom. A compound could do the same."]}, "structure": {"cell": {"a": 6.171, "c": 6.479}, "sites": [["Fe", "4f", 0.1567, 0.1567, 0], ["Ga", "4c", 0, 0.5, 0], ["Ga", "8j", 0.3447, 0.3447, 0.2635]], "relaxed_in": "OFR2", "starting_structure": "a measured one from the Crystallography Open Database", "before_relaxation": {"space_group": "P4_2/mnm", "cell": {"a": 6.263, "c": 6.555}, "sites": [["Fe", "4f", 0.1563, 0.1563, 0], ["Ga", "4c", 0, 0.5, 0], ["Ga", "8j", 0.3444, 0.3444, 0.262]]}}, "values": {"volume_Å3_per_atom": 15.42, "density_g_per_cm3": 7.13, "formation_energy_eV_per_atom": -0.199, "band_gap_eV": 0.52, "least_direct_gap_eV": 0.77, "magnetic_order": "none"}, "measured": ["Measured at an unlisted temperature: a = 6.263 Å and c = 6.555 Å (Häussermann et al., Journal of Solid State Chemistry 165, 94, 2002; COD 1534868). The relaxed volume is 4.0% smaller. In the measured cell, the relaxed fractional coordinates put every atom within 0.01 Å of its measured place."], "notes_on_the_results": {"notes": ["Relaxed FeGa₃: space group P4_2/mnm, 16 atoms in the primitive cell, 15.42 Å³ per atom, 7.13 g/cm³", "Neighbours: Fe has 8 Ga (2 at 2.33, 2 at 2.37 and 4 at 2.46 Å) and 1 Fe at 2.74 Å. Ga1 has 2 Fe at 2.33 Å (180° apart) and 8 Ga (4 at 2.79 and 4 at 2.89 Å). Ga2 has 3 Fe (1 at 2.37 and 2 at 2.46 Å) and 5 Ga (1 at 2.71, 2 at 2.79 and 2 at 2.89 Å).", "Formation energy: −0.199 eV per atom, from ferromagnetic bcc Fe (space group Im-3m) and α-Ga (space group Cmce).", "Magnetism: no moments survive from a start with parallel spins.", "Band gap (OFR2): 0.52 eV, indirect, from A to a point near k = (0, 0, 0.4). The least direct gap is 0.77 eV, at a point near k = (0, 0, 0.39). Here k is in the reciprocal axes of the conventional cell."]}, "run_times": {"this_calculation": ["VASP, OFR2 single point (16 atoms, 3×3×3 k-mesh, spin-polarised, light settings): 4.2 min on 4 vCPUs (Intel Xeon).", "VASP, OFR2 single point, 2 runs (16 atoms): 5.0 min (5×5×5 k-mesh) and 5.2 min (128 k-points) on 16 vCPUs (AMD EPYC).", "The learned potential PET-OMat, finite-difference Hessian to precondition DFT's relaxation (16 atoms): 10 s on 4 vCPUs (AMD EPYC).", "VASP, OFR2 relaxation (16 atoms, 36 k-points, 4 steps): 10 min on 16 vCPUs (AMD EPYC).", "VASP, OFR2 single point with band energies (16 atoms, 5×5×5 k-mesh, bands at 75 k-points): 10 min on 16 vCPUs (AMD EPYC).", "Together these used 8.4 vCPU-hours."]}}